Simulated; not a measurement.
{"material": "amorphous Si₉₅Al₅ oxynitride with 85% N", "nominal_atomic_percent": {"Al": 2.1, "N": 49.37, "O": 8.71, "Si": 39.82}, "how_its_cells_were_made": "The learned potential PET-MAD-S 1.6 cooled 6 melts of about 99 atoms (starting temperature 3700 to 4200 K) at 81 to 93 K/ps, with its pressure corrected to DFT's, to 45% of their starting temperature, and then to 300 K in a few ps. VASP, in r²SCAN+rVV10 without spin, then relaxed each glass's atoms and volume at 0 K. Springs kept the hot anions from pairing. So fast a quench leaves more disorder than a real glass has, and the composition may really crystallise or unmix.", "cell": "Number 5 of 6. One cell's values scatter about the glass's.", "atoms_in_the_cell": {"Al": 2, "N": 48, "O": 9, "Si": 39}, "structure": {"method": "A learned potential's quench, last relaxed in r²SCAN+rVV10 by our DFT code.", "cubic_cell_side_angstrom": 10.263, "positions_angstrom": {"Al": [[3.0, 3.54, 8.4], [4.78, 0.72, 6.85]], "N": [[3.3, 3.54, 1.85], [4.41, 5.98, 0.86], [7.11, 1.93, 9.62], [3.05, 0.73, 5.91], [3.1, 6.3, 6.3], [0.61, 5.44, 1.37], [9.32, 8.8, 4.39], [8.92, 2.66, 7.44], [0.65, 9.87, 5.83], [6.75, 4.32, 8.47], [6.18, 3.79, 0.85], [5.2, 4.59, 3.4], [9.86, 1.66, 9.91], [3.53, 3.51, 6.67], [9.21, 1.42, 4.26], [3.94, 5.1, 8.53], [1.95, 6.71, 9.24], [4.35, 9.8, 3.42], [3.73, 2.78, 4.27], [8.15, 1.53, 1.8], [1.45, 2.6, 8.08], [0.12, 9.91, 1.29], [6.08, 1.96, 2.8], [5.56, 8.46, 1.69], [0.08, 6.5, 4.07], [1.49, 7.68, 1.72], [2.59, 5.69, 3.61], [8.66, 5.12, 5.87], [2.36, 1.65, 0.15], [7.03, 2.61, 4.92], [5.82, 5.35, 6.12], [8.04, 0.22, 6.36], [2.21, 8.37, 4.46], [0.99, 2.9, 5.32], [7.1, 6.52, 0.1], [2.8, 8.63, 7.39], [2.1, 0.62, 2.89], [5.52, 9.32, 7.05], [8.41, 6.19, 8.03], [7.48, 6.42, 3.88], [9.24, 4.07, 3.24], [4.84, 7.18, 4.27], [8.81, 4.05, 0.1], [0.48, 7.28, 6.66], [4.65, 7.74, 9.36], [5.11, 0.88, 0.78], [6.02, 1.96, 7.15], [0.53, 2.59, 2.09]], "O": [[3.09, 9.51, 0.89], [7.56, 7.87, 6.14], [1.23, 0.05, 8.43], [6.82, 9.09, 3.97], [4.43, 2.61, 9.18], [7.69, 8.71, 8.64], [9.7, 7.44, 9.98], [3.99, 0.26, 8.57], [0.5, 4.79, 7.4]], "Si": [[1.17, 6.34, 2.76], [9.67, 1.09, 1.23], [7.23, 4.78, 10.12], [7.57, 1.9, 6.44], [3.62, 6.34, 9.6], [9.72, 5.95, 6.96], [3.18, 6.95, 4.7], [2.22, 2.09, 1.83], [8.25, 7.3, 9.29], [2.01, 7.12, 7.45], [4.79, 4.45, 1.49], [5.59, 7.26, 0.5], [6.56, 1.97, 1.08], [4.32, 8.85, 8.14], [8.95, 5.49, 4.22], [7.3, 5.23, 7.07], [5.43, 8.52, 3.41], [2.72, 2.51, 5.62], [1.85, 10.0, 6.97], [1.1, 1.43, 9.24], [4.19, 5.09, 6.85], [6.03, 2.76, 8.6], [4.5, 9.83, 1.67], [1.6, 9.43, 1.73], [5.5, 2.88, 4.05], [7.21, 9.14, 7.12], [0.5, 8.1, 5.06], [8.65, 2.62, 9.25], [9.39, 0.02, 5.27], [9.84, 4.11, 1.53], [3.93, 1.2, 9.92], [0.28, 3.21, 6.99], [5.92, 5.87, 4.44], [0.83, 6.87, 0.31], [2.85, 10.05, 4.21], [7.86, 8.0, 4.54], [3.41, 4.25, 3.43], [7.68, 1.84, 3.45], [10.24, 2.72, 3.87]]}}, "density": {"method": "The volume that VASP's r²SCAN+rVV10 gave after the learned potential's quench.", "known_error": "It was 4% from the measured density (root mean square) in 45 oxide glasses and dense films.", "g_per_cm3": 3.02}, "thermal_conductivity": {"method": "Calculated by the harmonic theory of Allen and Feldman, in r²SCAN+rVV10 without spin, by our plane-wave PAW DFT code. That relaxed the cell's atoms again at its volume, to 0.003 eV/Å, and found its force constants by perturbation theory, at 500 eV and Γ. They were interpolated to 4×4×4 wavevectors, with the long-ranged forces of the Born charges. A mode's diffusivity sums its couplings to the others by the heat flux, and we gave that sum's delta function a Gaussian's standard deviation of 1.9 meV, which is four spacings of the lower half of the modes. The modes have Bose–Einstein statistics, and the structure is frozen at every temperature. Anharmonicity, the long free paths of sound waves, any electrons' heat and a film's interfaces are left out.", "known_error": "It usually reads low, and it failed its check on films. For about 55 bulk oxide glasses at room temperature, it gave a median 0.8 of the measured value, and 0.65 to 1.1 for eight in ten. About a quarter of those were measured as diffusivities, which we multiplied by our own heat capacities. For 19 oxide and nitride films the median was 0.8 too, but that range was 0.5 to 1.6, and it predicted the changes between one laboratory's films no better than assuming none. In–Zn and In–Ga–Zn oxides read 0.45 to 0.75, and no oxide of Hf or Zr could be checked. Other temperatures are nearly unchecked, and the cold values can be much lower still, as Si₃N₄'s was at 100 K.", "cautions": ["Some of these results are doubtful; see the notes after them."], "at_300_k_w_per_m_k": 1.41, "along_x_y_and_z_at_300_k_w_per_m_k": [1.6, 1.25, 1.38], "by_temperature_w_per_m_k": {"100 K": 0.5, "150 K": 0.82, "200 K": 1.07, "250 K": 1.26, "300 K": 1.41, "400 K": 1.6, "500 K": 1.72, "600 K": 1.8}, "notes_on_the_results": {"cautions": ["In this cell, halving or doubling the Gaussian changes the value at 100 K by 19%."]}}, "dielectric_response": {"method": "Perturbation theory in r²SCAN+rVV10 by our DFT code, on a shifted 2×2×2 mesh, with the ions' part from the harmonic modes at Γ. One soft mode can dominate that part in a cell.", "known_error": "These weren't themselves checked against measurements. In 356 oxide cells both constants were a median 2% above those of a method in VASP, whose static constant erred by about 25% against measured oxides. That one was 1.6 to 1.8 times too high for five of nine films with much La or Zr, and only 0.4 to 0.6 of the four highest measured constants, those of Nb₂O₅, SrTa₂O₆, LaLuO₃ and a bismuth borate.", "electronic_dielectric_constant": 3.95, "static_dielectric_constant": 8.14, "mean_born_charges_e": {"Al": 2.76, "N": -2.43, "O": -2.03, "Si": 3.31}}, "run_times": ["r²SCAN+rVV10 relaxation, perturbation theory with a field and Allen–Feldman sums in our DFT code (98 atoms): 325 s on 16 vCPUs (AMD EPYC)."]}